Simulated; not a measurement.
{"formula": "C12H18FeO6Sn", "space_group": "P-1", "property": "Bader charges", "method": {"name": "r²SCAN+rVV10, with Bader's analysis of the density", "program": "our DFT code", "known_error": "In our tests on over 100 crystals, our DFT code's and VASP's mean charges of an element differed by 0.01 e in the median, and by about 0.3 e at most, in perchlorates, where our DFT code's match a calculation with all the electrons."}, "notes": ["Sites are numbered by element in the order of the structure's list, and are given only where an element's atoms differ by 0.05 e or more.", "A Bader charge is not an oxidation state: in a salt it's usually smaller, and in an alloy it also counts how the atoms share the space.", "Our own script averages the atoms' charges, and gives any maximum of the density on a bond between two like atoms of a non-metal or metalloid to those atoms.", "The values leave out spin–orbit coupling.", "The remaining notes are on the crystal's structure and ground state.", "In a crystal of molecules, the gap in r²SCAN+rVV10 was typically 35 to 45% narrower than by G₀W₀ in our tests."], "caution": "The crystal's structure or ground state is in some doubt; see the notes after the results.", "values": {"mean_charges_e": {"Fe": 0.64, "Sn": 1.67, "H": 0.02, "C": 0.38, "O": -1.2}, "charges_of_unlike_sites_e": {"H1": 0.01, "H2": 0.04, "H3": 0.0, "H4": -0.01, "H5": 0.02, "H6": 0.03, "H7": 0.03, "H8": 0.04, "H9": 0.01, "H10": 0.0, "H11": 0.01, "H12": 0.04, "H13": 0.02, "H14": 0.02, "H15": -0.01, "H16": 0.05, "H17": 0.01, "H18": 0.04, "C1": 1.02, "C2": 0.88, "C3": 0.89, "C4": 0.9, "C5": -0.03, "C6": -0.03, "C7": 0.46, "C8": 0.55, "C9": -0.01, "C10": -0.04, "C11": -0.04, "C12": -0.02, "O1": -1.2, "O2": -1.21, "O3": -1.21, "O4": -1.2, "O5": -1.17, "O6": -1.22}, "mean_basin_volumes_Å3": {"Fe": 11.1, "Sn": 17.5, "H": 6.9, "C": 9.3, "O": 18.1}}, "structure": {"cell": {"a": 8.702, "b": 10.177, "c": 10.378, "alpha": 108.31, "beta": 92.34, "gamma": 114.44}, "sites": [["Fe", "2i", 0.0056, 0.3813, 0.2042], ["Sn", "2i", 0.0769, 0.1609, 0.1437], ["H", "2i", 0.1352, 0.1458, 0.4727], ["H", "2i", 0.1366, 0.1345, 0.7175], ["H", "2i", 0.1654, 0.9646, 0.6849], ["H", "2i", 0.215, 0.3268, 0.45], ["H", "2i", 0.285, 0.9754, 0.3976], ["H", "2i", 0.2725, 0.3563, 0.9503], ["H", "2i", 0.3333, 0.3015, 0.5736], ["H", "2i", 0.3398, 0.1386, 0.6968], ["H", "2i", 0.3357, 0.9424, 0.8717], ["H", "2i", 0.4021, 0.3418, 0.0783], ["H", "2i", 0.4604, 0.0314, 0.313], ["H", "2i", 0.4137, 0.0893, 0.0383], ["H", "2i", 0.4882, 0.1312, 0.4927], ["H", "2i", 0.4047, 0.6133, 0.5488], ["H", "2i", 0.4644, 0.4075, 0.332], ["H", "2i", 0.4745, 0.3605, 0.9262], ["H", "2i", 0.435, 0.7146, 0.7283], ["H", "2i", 0.5169, 0.1208, 0.899], ["C", "2i", 0.0656, 0.476, 0.7608], ["C", "2i", 0.0771, 0.6686, 0.6558], ["C", "2i", 0.1011, 0.6976, 0.9714], ["C", "2i", 0.2249, 0.5159, 0.2434], ["C", "2i", 0.2254, 0.0902, 0.7389], ["C", "2i", 0.2514, 0.2435, 0.4708], ["C", "2i", 0.2766, 0.134, 0.8936], ["C", "2i", 0.3451, 0.188, 0.3619], ["C", "2i", 0.398, 0.0744, 0.3936], ["C", "2i", 0.36, 0.3087, 0.967], ["C", "2i", 0.393, 0.0675, 0.9277], ["C", "2i", 0.5019, 0.3251, 0.3536], ["O", "2i", 0.1149, 0.384, 0.7384], ["O", "2i", 0.1166, 0.0691, 0.9442], ["O", "2i", 0.1293, 0.6934, 0.5611], ["O", "2i", 0.1695, 0.7401, 0.0844], ["O", "2i", 0.2319, 0.1025, 0.2282], ["O", "2i", 0.366, 0.6102, 0.2704]], "relaxed_in": "r²SCAN+rVV10", "starting_structure": "a measured one from the Crystallography Open Database"}, "ground_state": {"method": "r²SCAN+rVV10", "program": "our DFT code", "energy_above_hull_meV_per_atom": 180, "magnetic_order": "none"}, "notes_on_the_results": {"notes": ["The basins leave out 4% of the cell, where the density is under 0.001 electrons per bohr³.", "The remaining notes are on the crystal's structure and ground state.", "The crystal's relaxation moved far from the starting structure.", "Its volume ends 8% smaller than in the measured structure from which it began. The calculation leaves out thermal and zero-point expansion."]}, "run_times": {"this_property": ["Our DFT code, r²SCAN+rVV10 single point with Bader charges (76 atoms, 60 k-points): 83 s on 16 vCPUs (Intel Xeon)."]}}